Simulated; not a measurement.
{"material": "amorphous Zr₀.₉Ga₀.₁O₁.₉₅ on Si", "family": "amorphous insulators on silicon, germanium and other cubic channels", "design": {"channel": "Si", "host": "Zr", "guest": "Ga", "share": 0.1, "nitrogen": 0}, "what": "one periodic stack of amorphous Zr₀.₉Ga₀.₁O₁.₉₅ and Si(001), with two interfaces", "formula": "Ga4Zr34O90Si88", "method": "A stack is periodic, with two abrupt interfaces on Si(001), and has no native oxide, interlayer, hydrogen or fixed charge. The insulator has just enough extra anions to take the electrons of the faces' cut bonds. The insulator was melted and quenched between the faces by the learned potential PET-MAD, with every mass set to 25 u, under restraints that keep the channel whole, its back bonds free of anions, the anions apart and the film unpolarised. Then r²SCAN relaxed it for up to about eight steps at one k-point, with the channel's inner planes held, and lined up the two sides by the potentials at their atoms. The insulator's edges are medians over 6 cells of the glass alone, which PET-MAD quenched and r²SCAN relaxed. They are from PBE0 with 1/ε∞ of exact exchange, in one snapshot of PET-MAD's zero-point and 300 K vibrations. The channel's edges are HSE06's at r²SCAN's lattice, with the valence edge raised as spin–orbit coupling raises r²SCAN's. The code is our DFT code, but for the channel's lattice and spin–orbit shift and the glass's ε∞, which are VASP's.", "check_against_measurements": {"summary": "This method failed its check, against internal photoemission from one group on 12 channels and photoemission from seven groups on silicon. Between channels, a change in the insulator's conduction edge over the channel's valence edge was 0.68 eV off (root mean square), where 0.5 was allowed and predicting no change gives 0.70. A change of insulator was 0.69 eV off for electrons, against 0.64, and 0.87 for holes, against 0.92. Without silica, both were about twice as far off as predicting no change. Against internal photoemission, the conduction edges of insulators other than silica lay 0.5 eV too low on silicon, on average, and 0.5 eV too high on germanium. Barriers for holes were 0.7 eV too high on average, and Al₂O₃'s and HfO₂'s on silicon 0.9 to 2.3 eV too high. Nine of the alloy channels weren't compared, SiGe among them. The channel's gap, which the barrier for electrons subtracts, is unchecked, as are the density, the permittivity and the bonds.", "properties": {}}, "caveats": ["The potential feels no long-range field, and it sets where the ions near the interface end up, and so the interface's dipole. Melting eight pairs again in r²SCAN moved their mean barriers by up to 0.7 eV, and the standard errors leave that out.", "A stack has a gap if r²SCAN gives it over 0.3 eV at its one k-point. The others are averaged in, and the mean is unsound if they are the majority.", "By our own rule, a cell is partly crystallised if its cations' strongest Bragg peak is over half a perfect crystal's. Glassy ones have 0.15 to 0.4 of it, and some lie between.", "The hybrid's gaps of these glasses can miss those of real films by about 2 eV either way. Silica's is 9.9 eV against a measured 8.9 (Afanas'ev and Stesmans, 2000)."], "why_null": "On silicon, melts by this potential put the conduction edges of Al₂O₃, AlN and ZrO₂ 0.9 to 1.7 eV below those from internal photoemission, so such melts' barriers are left null where the cations are mostly Al or mostly Zr.", "against_photoemission": "This very pair wasn't compared. In the check's ZrO₂ on Si, the insulator's conduction edge over the channel's valence edge is 0.57 eV below the median of 3 series of measurements (whose values span 1.0 eV), and the barrier for holes is 0.30 eV above the median of 3 series of measurements (whose values span 0.6 eV). This design may miss by another amount.", "this_stack": {"electron_barrier_ev": null, "hole_barrier_ev": null, "r2scan_gap_at_one_k_point_ev": 1.282}, "mean_of_all_stacks": {"electron_barrier_ev": null, "hole_barrier_ev": null, "percent_with_a_gap": 100.0}, "partly_crystallised": false, "strongest_bragg_peak_of_the_cations": 0.32, "mean_atom_of_the_channel_faces": {"bonds_to_insulator_anions": 2.0, "bonds_to_insulator_cations": 0.0, "bonds_along_the_face": 0.0, "share_with_under_four_bonds": 0.0}, "largest_force_left_ev_angstrom": 0.245, "quench_ps": 14.7, "structure_from_learned_potential": {"lattice_angstrom": [[10.88, 0.0, 0.0], [0.0, 10.88, 0.0], [0.0, 0.0, 30.23]], "sites_fractional": [["Si", 0.0363, 0.0153, 0.4477], ["Si", 0.2346, 0.2369, 0.451], ["Si", 0.9884, 0.475, 0.4517], ["Si", 0.2817, 0.7696, 0.4485], ["Si", 0.4763, 0.986, 0.4516], ["Si", 0.7811, 0.2675, 0.4474], ["Si", 0.4922, 0.4797, 0.4525], ["Si", 0.7328, 0.7693, 0.4538], ["Si", 0.1291, 0.3777, 0.4041], ["Si", 0.3772, 0.13, 0.4061], ["Si", 0.1335, 0.8689, 0.4036], ["Si", 0.3952, 0.6302, 0.4053], ["Si", 0.6268, 0.3687, 0.4047], ["Si", 0.8837, 0.1197, 0.4051], ["Si", 0.6178, 0.8819, 0.4034], ["Si", 0.872, 0.6315, 0.4125], ["Si", 0.0034, 0.251, 0.3597], ["Si", 0.2532, 0.0026, 0.3599], ["Si", 0.9977, 0.7468, 0.3621], ["Si", 0.2572, 0.5061, 0.3615], ["Si", 0.5014, 0.2483, 0.3595], ["Si", 0.7508, 0.0023, 0.3606], ["Si", 0.5042, 0.7543, 0.3577], ["Si", 0.751, 0.5055, 0.3626], ["Si", 0.125, 0.125, 0.3149], ["Si", 0.375, 0.375, 0.3149], ["Si", 0.125, 0.625, 0.3149], ["Si", 0.375, 0.875, 0.3149], ["Si", 0.625, 0.125, 0.3149], ["Si", 0.875, 0.375, 0.3149], ["Si", 0.625, 0.625, 0.3149], ["Si", 0.875, 0.875, 0.3149], ["Si", 0.0, 0.0, 0.2699], ["Si", 0.25, 0.25, 0.2699], ["Si", 0.0, 0.5, 0.2699], ["Si", 0.25, 0.75, 0.2699], ["Si", 0.5, 0.0, 0.2699], ["Si", 0.75, 0.25, 0.2699], ["Si", 0.5, 0.5, 0.2699], ["Si", 0.75, 0.75, 0.2699], ["Si", 0.125, 0.375, 0.2249], ["Si", 0.375, 0.125, 0.2249], ["Si", 0.125, 0.875, 0.2249], ["Si", 0.375, 0.625, 0.2249], ["Si", 0.625, 0.375, 0.2249], ["Si", 0.875, 0.125, 0.2249], ["Si", 0.625, 0.875, 0.2249], ["Si", 0.875, 0.625, 0.2249], ["Si", 0.0, 0.25, 0.1799], ["Si", 0.25, 0.0, 0.1799], ["Si", 0.0, 0.75, 0.1799], ["Si", 0.25, 0.5, 0.1799], ["Si", 0.5, 0.25, 0.1799], ["Si", 0.75, 0.0, 0.1799], ["Si", 0.5, 0.75, 0.1799], ["Si", 0.75, 0.5, 0.1799], ["Si", 0.125, 0.125, 0.135], ["Si", 0.375, 0.375, 0.135], ["Si", 0.125, 0.625, 0.135], ["Si", 0.375, 0.875, 0.135], ["Si", 0.625, 0.125, 0.135], ["Si", 0.875, 0.375, 0.135], ["Si", 0.625, 0.625, 0.135], ["Si", 0.875, 0.875, 0.135], ["Si", 0.9993, 0.0001, 0.0879], ["Si", 0.2501, 0.2494, 0.0894], ["Si", 0.9952, 0.5033, 0.0906], ["Si", 0.2507, 0.7527, 0.0893], ["Si", 0.5014, 0.0005, 0.0904], ["Si", 0.748, 0.2477, 0.0885], ["Si", 0.4997, 0.5006, 0.0888], ["Si", 0.7488, 0.7529, 0.0881], ["Si", 0.118, 0.3735, 0.0474], ["Si", 0.3791, 0.1249, 0.0452], ["Si", 0.1253, 0.8759, 0.0425], ["Si", 0.3804, 0.6313, 0.0438], ["Si", 0.6179, 0.3713, 0.0429], ["Si", 0.8721, 0.1209, 0.0417], ["Si", 0.6269, 0.8826, 0.043], ["Si", 0.875, 0.6292, 0.043], ["Si", 0.9747, 0.2716, 0.9999], ["Si", 0.2742, 0.9825, 0.0004], ["Si", 0.026, 0.7282, 0.9973], ["Si", 0.2269, 0.5196, 0.0077], ["Si", 0.515, 0.2267, 0.9949], ["Si", 0.7298, 0.0204, 0.993], ["Si", 0.4852, 0.7795, 0.9977], ["Si", 0.7676, 0.4771, 0.0027], ["Zr", 0.476, 0.9924, 0.5716], ["O", 0.4981, 0.0475, 0.6374], ["Zr", 0.2466, 0.5317, 0.5176], ["O", 0.0199, 0.0169, 0.888], ["O", 0.2456, 0.0527, 0.9536], ["O", 0.6853, 0.602, 0.5852], ["O", 0.6241, 0.1208, 0.5695], ["O", 0.6169, 0.0418, 0.7318], ["O", 0.2149, 0.2667, 0.6423], ["Zr", 0.8025, 0.6539, 0.8044], ["O", 0.5331, 0.0111, 0.9179], ["O", 0.1831, 0.6169, 0.6244], ["O", 0.2086, 0.4198, 0.5723], ["Ga", 0.7766, 0.096, 0.7083], ["O", 0.1059, 0.4721, 0.7968], ["O", 0.2361, 0.7013, 0.4928], ["Zr", 0.9415, 0.8343, 0.8894], ["Zr", 0.2574, 0.2353, 0.57], ["Zr", 0.0309, 0.5451, 0.7402], ["O", 0.1271, 0.3282, 0.8763], ["O", 0.451, 0.5716, 0.6606], ["Zr", 0.574, 0.6975, 0.5495], ["O", 0.8024, 0.938, 0.851], ["O", 0.9477, 0.1338, 0.6913], ["O", 0.1075, 0.8196, 0.8549], ["O", 0.3757, 0.8794, 0.4656], ["O", 0.6722, 0.399, 0.663], ["O", 0.0733, 0.5048, 0.4943], ["O", 0.8483, 0.7351, 0.6403], ["Zr", 0.6511, 0.8979, 0.8934], ["O", 0.4577, 0.2619, 0.6875], ["O", 0.5675, 0.9726, 0.8292], ["O", 0.132, 0.129, 0.4506], ["O", 0.9472, 0.673, 0.8414], ["Zr", 0.2712, 0.2038, 0.7018], ["O", 0.3495, 0.4589, 0.4701], ["O", 0.2679, 0.256, 0.5035], ["Zr", 0.492, 0.6634, 0.7146], ["O", 0.9093, 0.6916, 0.7486], ["O", 0.1556, 0.6874, 0.7596], ["Ga", 0.7501, 0.4507, 0.7161], ["O", 0.008, 0.2225, 0.9506], ["O", 0.4589, 0.5132, 0.7581], ["O", 0.3122, 0.0248, 0.7049], ["Zr", 0.4209, 0.8451, 0.8234], ["Zr", 0.5018, 0.3363, 0.7497], ["O", 0.8742, 0.3794, 0.9892], ["O", 0.9362, 0.3382, 0.6239], ["O", 0.7091, 0.5191, 0.9556], ["O", 0.5251, 0.0391, 0.4994], ["O", 0.7219, 0.203, 0.4928], ["Zr", 0.5948, 0.2933, 0.5349], ["Zr", 0.1486, 0.6461, 0.8313], ["Zr", 0.4884, 0.9498, 0.694], ["Zr", 0.197, 0.2989, 0.8093], ["O", 0.2848, 0.158, 0.8568], ["Zr", 0.6278, 0.6171, 0.9112], ["O", 0.1295, 0.4728, 0.6931], ["O", 0.403, 0.6019, 0.5578], ["O", 0.852, 0.476, 0.7778], ["Ga", 0.0078, 0.1277, 0.7565], ["O", 0.0251, 0.9739, 0.4987], ["O", 0.0677, 0.1501, 0.8174], ["Ga", 0.9952, 0.9515, 0.6869], ["O", 0.6014, 0.7995, 0.685], ["O", 0.1255, 0.2471, 0.7432], ["O", 0.4508, 0.2685, 0.5805], ["Zr", 0.0903, 0.9888, 0.5595], ["O", 0.6983, 0.3468, 0.5828], ["O", 0.0778, 0.9768, 0.7402], ["O", 0.5675, 0.4475, 0.499], ["O", 0.6701, 0.6009, 0.7293], ["Zr", 0.0273, 0.7287, 0.6209], ["Zr", 0.7413, 0.36, 0.815], ["Zr", 0.2771, 0.4334, 0.9031], ["O", 0.1275, 0.6198, 0.9883], ["O", 0.3283, 0.4159, 0.8357], ["Zr", 0.4713, 0.5337, 0.8305], ["O", 0.6815, 0.5319, 0.8401], ["O", 0.6412, 0.6946, 0.4876], ["O", 0.8802, 0.3721, 0.4638], ["O", 0.5538, 0.7486, 0.9498], ["O", 0.7901, 0.8885, 0.4799], ["Zr", 0.3537, 0.6744, 0.6209], ["O", 0.7669, 0.9589, 0.945], ["O", 0.4445, 0.2456, 0.9468], ["O", 0.0864, 0.8018, 0.6809], ["O", 0.4668, 0.5154, 0.8966], ["O", 0.9872, 0.7807, 0.9489], ["O", 0.6347, 0.8804, 0.5538], ["O", 0.9705, 0.5554, 0.6003], ["O", 0.1856, 0.5776, 0.8901], ["Zr", 0.587, 0.2413, 0.6341], ["O", 0.3322, 0.9289, 0.8742], ["Zr", 0.2224, 0.8454, 0.7308], ["O", 0.634, 0.1361, 0.9862], ["Zr", 0.991, 0.2034, 0.8865], ["O", 0.7156, 0.8012, 0.7759], ["O", 0.7407, 0.1484, 0.6508], ["Zr", 0.7376, 0.0146, 0.5252], ["O", 0.3452, 0.2536, 0.7649], ["O", 0.3734, 0.8746, 0.9859], ["O", 0.8749, 0.0494, 0.5656], ["O", 0.0796, 0.1772, 0.5747], ["O", 0.8305, 0.9272, 0.7039], ["Zr", 0.7173, 0.9737, 0.7922], ["Zr", 0.8004, 0.4894, 0.6188], ["O", 0.0983, 0.81, 0.57], ["Zr", 0.379, 0.0968, 0.9114], ["O", 0.2863, 0.0399, 0.5642], ["Zr", 0.784, 0.7447, 0.7005], ["O", 0.5501, 0.7378, 0.857], ["O", 0.4424, 0.8161, 0.5889], ["O", 0.2585, 0.9223, 0.7924], ["O", 0.3519, 0.7897, 0.6789], ["O", 0.7674, 0.737, 0.8956], ["O", 0.6935, 0.3137, 0.7471], ["O", 0.5567, 0.344, 0.8153], ["O", 0.8779, 0.5224, 0.6861], ["O", 0.0261, 0.9896, 0.6276], ["Zr", 0.1029, 0.4344, 0.6294], ["O", 0.4356, 0.8189, 0.7531], ["Zr", 0.1752, 0.9954, 0.8455], ["Zr", 0.9245, 0.1538, 0.6202], ["O", 0.3388, 0.6708, 0.8229], ["O", 0.285, 0.4414, 0.9674], ["O", 0.837, 0.1148, 0.7691], ["O", 0.8351, 0.2682, 0.8593]]}, "structure_after_r2scan": {"lattice_angstrom": [[10.88, 0.0, 0.0], [0.0, 10.88, 0.0], [0.0, 0.0, 30.23]], "sites_fractional": [["Si", 0.0281, 0.0166, 0.4501], ["Si", 0.2272, 0.2354, 0.4509], ["Si", 0.9798, 0.4723, 0.4514], ["Si", 0.2842, 0.7716, 0.4508], ["Si", 0.4678, 0.9954, 0.4523], ["Si", 0.7806, 0.2614, 0.448], ["Si", 0.4838, 0.4752, 0.4511], ["Si", 0.7241, 0.7594, 0.4535], ["Si", 0.1235, 0.3776, 0.4046], ["Si", 0.3692, 0.1314, 0.4051], ["Si", 0.1295, 0.8683, 0.4074], ["Si", 0.3931, 0.6322, 0.4058], ["Si", 0.624, 0.3655, 0.4055], ["Si", 0.8834, 0.1197, 0.4044], ["Si", 0.6158, 0.8865, 0.406], ["Si", 0.8664, 0.6282, 0.4126], ["Si", 0.003, 0.2503, 0.359], ["Si", 0.2477, 0.9987, 0.3603], ["Si", 0.9966, 0.7459, 0.363], ["Si", 0.2554, 0.5053, 0.3617], ["Si", 0.4996, 0.2468, 0.3593], ["Si", 0.7495, 0.0013, 0.3606], ["Si", 0.5043, 0.7565, 0.3585], ["Si", 0.749, 0.5018, 0.3624], ["Si", 0.125, 0.125, 0.3149], ["Si", 0.375, 0.375, 0.3149], ["Si", 0.125, 0.625, 0.3149], ["Si", 0.375, 0.875, 0.3149], ["Si", 0.625, 0.125, 0.3149], ["Si", 0.875, 0.375, 0.3149], ["Si", 0.625, 0.625, 0.3149], ["Si", 0.875, 0.875, 0.3149], ["Si", 0.0, 0.0, 0.2699], ["Si", 0.25, 0.25, 0.2699], ["Si", 0.0, 0.5, 0.2699], ["Si", 0.25, 0.75, 0.2699], ["Si", 0.5, 0.0, 0.2699], ["Si", 0.75, 0.25, 0.2699], ["Si", 0.5, 0.5, 0.2699], ["Si", 0.75, 0.75, 0.2699], ["Si", 0.125, 0.375, 0.2249], ["Si", 0.375, 0.125, 0.2249], ["Si", 0.125, 0.875, 0.2249], ["Si", 0.375, 0.625, 0.2249], ["Si", 0.625, 0.375, 0.2249], ["Si", 0.875, 0.125, 0.2249], ["Si", 0.625, 0.875, 0.2249], ["Si", 0.875, 0.625, 0.2249], ["Si", 0.0, 0.25, 0.1799], ["Si", 0.25, 0.0, 0.1799], ["Si", 0.0, 0.75, 0.1799], ["Si", 0.25, 0.5, 0.1799], ["Si", 0.5, 0.25, 0.1799], ["Si", 0.75, 0.0, 0.1799], ["Si", 0.5, 0.75, 0.1799], ["Si", 0.75, 0.5, 0.1799], ["Si", 0.125, 0.125, 0.135], ["Si", 0.375, 0.375, 0.135], ["Si", 0.125, 0.625, 0.135], ["Si", 0.375, 0.875, 0.135], ["Si", 0.625, 0.125, 0.135], ["Si", 0.875, 0.375, 0.135], ["Si", 0.625, 0.625, 0.135], ["Si", 0.875, 0.875, 0.135], ["Si", 0.0003, 0.9988, 0.0878], ["Si", 0.2515, 0.2479, 0.0896], ["Si", 0.9971, 0.5009, 0.0907], ["Si", 0.2499, 0.7525, 0.09], ["Si", 0.5021, 0.0002, 0.0904], ["Si", 0.747, 0.2476, 0.0879], ["Si", 0.501, 0.4983, 0.0889], ["Si", 0.7512, 0.7507, 0.0888], ["Si", 0.1201, 0.371, 0.0474], ["Si", 0.3782, 0.1231, 0.0445], ["Si", 0.1273, 0.8747, 0.0418], ["Si", 0.3774, 0.6281, 0.046], ["Si", 0.6185, 0.372, 0.0408], ["Si", 0.8702, 0.1174, 0.0418], ["Si", 0.6277, 0.8782, 0.0444], ["Si", 0.8752, 0.6254, 0.0432], ["Si", 0.9761, 0.2677, 0.002], ["Si", 0.2815, 0.9754, 0.9997], ["Si", 0.0263, 0.7238, 0.999], ["Si", 0.2271, 0.5189, 0.008], ["Si", 0.5136, 0.2242, 0.9946], ["Si", 0.7259, 0.0146, 0.9938], ["Si", 0.4876, 0.7691, 0.0015], ["Si", 0.7719, 0.4756, 0.0008], ["Zr", 0.4619, 0.9876, 0.57], ["O", 0.4927, 0.0302, 0.636], ["Zr", 0.2373, 0.5275, 0.5161], ["O", 0.0327, 0.0074, 0.8883], ["O", 0.2566, 0.0416, 0.9518], ["O", 0.6765, 0.6097, 0.5806], ["O", 0.6243, 0.1026, 0.5694], ["O", 0.6118, 0.0677, 0.7328], ["O", 0.2011, 0.2671, 0.6429], ["Zr", 0.8163, 0.6382, 0.8119], ["O", 0.5572, 0.035, 0.9055], ["O", 0.1771, 0.6052, 0.6263], ["O", 0.1948, 0.4137, 0.571], ["Ga", 0.7622, 0.1478, 0.7127], ["O", 0.1429, 0.4653, 0.801], ["O", 0.2389, 0.702, 0.4956], ["Zr", 0.9581, 0.8226, 0.8895], ["Zr", 0.2419, 0.2287, 0.5682], ["Zr", 0.0424, 0.534, 0.7491], ["O", 0.1489, 0.3183, 0.8787], ["O", 0.4506, 0.5693, 0.664], ["Zr", 0.5549, 0.6946, 0.5452], ["O", 0.8242, 0.9397, 0.8472], ["O", 0.9279, 0.1495, 0.6973], ["O", 0.1334, 0.8067, 0.8671], ["O", 0.3774, 0.8823, 0.4698], ["O", 0.6433, 0.3902, 0.6525], ["O", 0.0636, 0.5072, 0.4943], ["O", 0.8711, 0.8021, 0.6549], ["Zr", 0.6712, 0.9088, 0.888], ["O", 0.4489, 0.2434, 0.6844], ["O", 0.5867, 0.964, 0.8205], ["O", 0.1296, 0.1238, 0.4575], ["O", 0.9825, 0.6683, 0.8364], ["Zr", 0.2652, 0.1916, 0.6998], ["O", 0.3382, 0.4608, 0.4677], ["O", 0.2654, 0.2606, 0.5033], ["Zr", 0.4758, 0.6531, 0.7205], ["O", 0.9085, 0.6645, 0.7482], ["O", 0.1715, 0.6724, 0.7577], ["Ga", 0.7041, 0.4597, 0.7033], ["O", 0.0173, 0.2145, 0.9538], ["O", 0.4637, 0.4638, 0.7533], ["O", 0.3142, 0.0133, 0.705], ["Zr", 0.4421, 0.8384, 0.8229], ["Zr", 0.5099, 0.2851, 0.7486], ["O", 0.8775, 0.3747, 0.9891], ["O", 0.9159, 0.3348, 0.6222], ["O", 0.7244, 0.5195, 0.9522], ["O", 0.5004, 0.0697, 0.4995], ["O", 0.7281, 0.1828, 0.4927], ["Zr", 0.5705, 0.2574, 0.5255], ["Zr", 0.1826, 0.6535, 0.8304], ["Zr", 0.4946, 0.9476, 0.6963], ["Zr", 0.2112, 0.2861, 0.8109], ["O", 0.2904, 0.1418, 0.8557], ["Zr", 0.6328, 0.6173, 0.9097], ["O", 0.0696, 0.4723, 0.6902], ["O", 0.3937, 0.5917, 0.5596], ["O", 0.8796, 0.4585, 0.786], ["Ga", 0.0103, 0.1319, 0.7554], ["O", 0.9951, 0.9834, 0.5017], ["O", 0.0797, 0.1394, 0.8161], ["Ga", 0.9749, 0.9287, 0.6883], ["O", 0.5969, 0.791, 0.6899], ["O", 0.1299, 0.2533, 0.7431], ["O", 0.4349, 0.2294, 0.577], ["Zr", 0.0729, 0.9863, 0.5624], ["O", 0.6698, 0.3309, 0.5749], ["O", 0.0759, 0.9809, 0.7372], ["O", 0.5481, 0.4234, 0.498], ["O", 0.6525, 0.5931, 0.7366], ["Zr", 0.0166, 0.7153, 0.6256], ["Zr", 0.7788, 0.3185, 0.8086], ["Zr", 0.3064, 0.4223, 0.9044], ["O", 0.1282, 0.6175, 0.9874], ["O", 0.3621, 0.3731, 0.838], ["Zr", 0.4963, 0.4908, 0.825], ["O", 0.6829, 0.5257, 0.8398], ["O", 0.6261, 0.6795, 0.4843], ["O", 0.8746, 0.3685, 0.4666], ["O", 0.5588, 0.7196, 0.9573], ["O", 0.7876, 0.8651, 0.4849], ["Zr", 0.3489, 0.6656, 0.6226], ["O", 0.7644, 0.9497, 0.9464], ["O", 0.4432, 0.2465, 0.9458], ["O", 0.0937, 0.7961, 0.6828], ["O", 0.4829, 0.5082, 0.8927], ["O", 0.9819, 0.7749, 0.9506], ["O", 0.6096, 0.8791, 0.5455], ["O", 0.9494, 0.555, 0.6005], ["O", 0.2257, 0.5691, 0.8845], ["Zr", 0.5762, 0.2237, 0.6271], ["O", 0.3507, 0.9239, 0.872], ["Zr", 0.221, 0.8449, 0.7288], ["O", 0.6272, 0.1273, 0.9849], ["Zr", 0.0113, 0.1962, 0.8898], ["O", 0.7258, 0.7797, 0.7815], ["O", 0.7309, 0.1433, 0.6509], ["Zr", 0.7476, 0.0014, 0.527], ["O", 0.3481, 0.2198, 0.7644], ["O", 0.3849, 0.8711, 0.9855], ["O", 0.8691, 0.0248, 0.5748], ["O", 0.0629, 0.1752, 0.5752], ["O", 0.8259, 0.9279, 0.7242], ["Zr", 0.7443, 0.9634, 0.7874], ["Zr", 0.7724, 0.4743, 0.6085], ["O", 0.0752, 0.8096, 0.5767], ["Zr", 0.3901, 0.0906, 0.9096], ["O", 0.2652, 0.0323, 0.5642], ["Zr", 0.7738, 0.7381, 0.7082], ["O", 0.5565, 0.7662, 0.8693], ["O", 0.4298, 0.8098, 0.5891], ["O", 0.2494, 0.8788, 0.7962], ["O", 0.3491, 0.7768, 0.6811], ["O", 0.7855, 0.7255, 0.8839], ["O", 0.7106, 0.3113, 0.7339], ["O", 0.5924, 0.3122, 0.8097], ["O", 0.8023, 0.5622, 0.6705], ["O", 0.0352, 0.0101, 0.6372], ["Zr", 0.0833, 0.4272, 0.6263], ["O", 0.4426, 0.829, 0.7524], ["Zr", 0.1851, 0.9817, 0.8464], ["Zr", 0.9154, 0.1485, 0.6253], ["O", 0.3878, 0.6498, 0.8143], ["O", 0.2913, 0.4455, 0.9676], ["O", 0.8366, 0.145, 0.7772], ["O", 0.8596, 0.2653, 0.8625]]}, "definitions": "The barrier for holes is the channel's valence edge less the insulator's, and that for electrons is the insulator's conduction edge less the channel's. By our own rule, the glass's valence edge passes over one filled level for every 20 anions, which in oxides usually puts it 0.2 to 0.7 eV under the highest, and with nitrogen can put it further. Its conduction edge passes over up to as many empty levels that are spread over fewer than ten atoms.", "run_times": ["r²SCAN and HSE06 on the channel's crystal in our DFT code (8 atoms): 26 s on 16 vCPUs (Intel Xeon).", "melt, quench and vibrations of the glass with PET-MAD, 6 runs (103 atoms): 2,707 to 3,228 s each on 4 vCPUs (AMD EPYC).", "r²SCAN relaxation of the glass in our DFT code, 6 runs (103 atoms): 132 to 308 s each on 16 vCPUs (AMD EPYC).", "levels of the glass in our DFT code, once with HSE06 and twice with dielectric-dependent PBE0, 6 runs (103 atoms): 269 to 403 s each on 16 vCPUs (AMD EPYC, Intel Xeon).", "melt and quench of the insulator on the channel with PET-MAD, 10 runs (216 atoms): 821 to 1,651 s each on 16 vCPUs (AMD EPYC).", "r²SCAN relaxation of the stack in our DFT code, 10 runs (216 atoms): 132 to 381 s each on 16 vCPUs (AMD EPYC, Intel Xeon)."]}